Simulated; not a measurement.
{"formula": "BaLa2ZnO5", "space_group": "I4/mcm", "property": "point defect", "of": {"defect": "La vacancy"}, "method": {"name": "r²SCAN supercell at one k-point, searched from several starting structures in PBEsol, corrected for its size, and set against HSE06's band edges", "program": "VASP 6.6.1, with our DFT code for the band edges and the permittivity, and pydefect 0.10.1 for the correction", "known_error": "This sort of defect wasn't checked systematically, but donors' levels deeper than 0.1 eV were 0.4 eV from measured ones on average, and anion vacancies' 0.6 eV, and localised holes were up to 0.8 eV too deep; formation energies were 0.5 eV off for Schottky and Frenkel pairs, nearly all in halides, and a like calculation of neutral oxygen vacancies was 0.8 eV off."}, "notes": ["Charges from +1 to −3 were calculated, in a supercell of 72 atoms whose images lie 9.8 Å apart. There, at one mean-value k-point, away from Γ, VASP relaxed 34 defect structures with PBEsol, and then, with r²SCAN, the best at each charge that the defect held. A relaxation stops, often at its first step in the second functional, once it is predicted to gain under 4 meV more in the first or 8 meV in the second, and that gain is counted. One that runs out of steps may have up to 50 meV left. The size correction (after Kumagai and Oba) uses a static permittivity of 25 to 34 by axis.", "At a charge of −1 or above, the vacancy's holes can bond the anions around it in many ways. So further starting structures brought those anions together, or moved one towards the empty site. The most promising new structures, if any, were also relaxed in r²SCAN, and count where it finds them clearly lower. A still lower one isn't ruled out. Much of the conduction-band bottom lies on La, whose 4f levels r²SCAN misplaces, so the defect's levels are less sure than usual.", "The remaining notes are on the crystal's structure and ground state.", "The gap in r²SCAN is typically 20 to 30% too narrow, by our tests."], "caution": "Some of these results are doubtful; see the notes after them.", "structure": {"cell": {"a": 6.905, "c": 11.588}, "sites": [["Ba", "4a", 0, 0, 0.25], ["La", "8h", 0.1747, 0.6747, 0], ["Zn", "4b", 0, 0.5, 0.25], ["O", "4c", 0, 0, 0], ["O", "16l", 0.1452, 0.6452, 0.3661]], "relaxed_in": "r²SCAN", "starting_structure": "a measured one from the Crystallography Open Database"}, "values": {"host_band_gap_eV": 4.65, "stable_charges": [1, 0, -2, -3], "further_charges_may_be_stable": true, "transition_levels": [{"charges": "+1/0", "above_valence_band_eV": 0.64, "below_conduction_band_eV": 4.01}, {"charges": "0/-2", "above_valence_band_eV": null, "below_conduction_band_eV": null}, {"charges": "-2/-3", "above_valence_band_eV": 1.13, "below_conduction_band_eV": 3.52, "kind": "hole localised at the defect"}], "formation_energy_with_fermi_level_at_valence_band_top_eV": {"+1": 3.61, "0": 4.25, "-2": 5.91, "-3": 7.04}, "formation_energy_with_fermi_level_in_mid_gap_eV": 0.07, "growth_for_these_energies": {"favours_the_defect": "most", "chemical_potentials_from_elements_at_0_K_eV": {"La": -7.64}, "in_equilibrium_with": ["O₂ gas at 1000 K and 1 bar", "solid BaZnO₂ from the Materials Project"]}, "opposite_growth": {"chemical_potentials_from_elements_at_0_K_eV": {"La": -3.91}, "in_equilibrium_with": ["solid La₂O₃ from the Materials Project", "solid BaZn₁₃ from the Materials Project", "solid BaLa₂O₄ from the Materials Project"], "adds_to_formation_energy_eV": 3.73}, "unpaired_electrons": {"+1": 0, "0": 1, "-2": 1, "-3": 0}, "capture_of_a_carrier": {"charge_before": -2, "captures": "electron", "zero_phonon_line_eV": 3.52, "relaxation_energy_eV": 0.93, "mean_phonon_energy_meV": 52, "huang_rhys_factor": 17.8, "classical_barrier_to_nonradiative_capture_eV": 1.8, "emission_peak_if_radiative_eV": 2.59, "emission_width_at_300_K_eV": 0.59}}, "ground_state": {"method": "r²SCAN", "program": "our DFT code", "energy_above_hull_meV_per_atom": 0, "magnetic_order": "none"}, "notes_on_the_results": {"notes": ["Aligned by the mean electrostatic potential, HSE06's valence-band top lies 0.75 eV below r²SCAN's, and its conduction-band bottom 0.29 eV above r²SCAN's, whose gap is 3.61 eV with the supercell's settings. Unless it is said below, a deep level stays put while those edges move, so its depth changes by that edge's shift.", "The level (0/−2) isn't settled, since if the localised hole comes out too deep, it comes out too near the valence band. The crossing (0/−3) doesn't depend on that, and lies 0.93 eV above the valence-band top. At the level (−2/−3) the hole is localised on a pair of O that were 2.82 Å apart. Its energy is taken from the orbital that it empties, in the distorted cell with that orbital filled, since r²SCAN would spread it out, and moves with the valence-band top from r²SCAN to HSE06.", "At a charge of −3, its 8 nearest O (at first 2.35 to 2.71 Å away) move about 0.2 Å outwards. At a charge of 0, with one unpaired electron and 85% of the atoms' spin on two O, one O atom nearby moves 1.4 Å, and then has 1 O at 1.36 Å. At a charge of +1, one O atom nearby moves 1.9 Å towards the site, and then has 2 O at 1.46 to 1.52 Å. At a charge of −2 the defect has the localised hole. It is shared by two O, which close from 2.82 to 2.51 Å and hold 49% and 24% of its orbital.", "At a charge of −2 the defect can capture an electron from the conduction-band bottom, which frees 3.52 eV. The atoms then move, by 2.8 amu^½ Å in mass-weighted distance, and give 0.93 eV to phonons, so the emission peaks at 2.59 eV. Of that relaxation, 0.30 eV is the correction for the cell's size, mostly for the ions' polarisation beyond it. The motion and its forces are only those within the cell. By the forces that set off that motion, the phonons' mean energy is 52 meV, and so the Huang–Rhys factor is 18. That makes the band 0.52 eV wide at half its height in the cold, and 0.59 eV at 300 K. The two states' parabolas cross 1.8 eV up, which is the classical barrier to capture without light. Any error in HSE06's gap passes into these energies. Stiff modes rule the phonons' mean energy, so the Huang–Rhys factor is a lower bound. In our tests in GaN, this method's emission peaks were 0.15 to 0.9 eV too low.", "By this method a hole also traps itself in the perfect crystal, by 0.33 eV, so no more than the rest of its depth binds it to the defect.", "These numbers aren't settled, and are only for information. With the Fermi level at the valence-band top, the formation energy came out at 5.10 eV at a charge of −1. Counted from the valence-band top, the runs put the level (0/−2) at 0.83 eV.", "O₂ is taken as no richer than at 1000 K and 1 bar, and all else is at 0 K. With the Fermi level less than 2.30 eV below the conduction-band bottom its energy is below zero, so it would form until it had pushed the Fermi level back.", "The size correction reaches 1.6 eV, so the energy at a charge of −3 is less sure. The level (+1/0) lies inside r²SCAN's own valence band, and would leave the gap if it moved with that edge to HSE06's. Only the nearest neighbours are listed, so longer bonds may be left out. HSE06 often makes so wide a gap too narrow, by a few tenths of an eV or, in the widest, by over 2 eV, so levels may lie further from one edge or both than is given, and one just inside the true gap may be missed. The edges' error also passes into the formation energies of charged states, and of those with a shallow or localised carrier."]}, "run_times": {"this_property": ["Our DFT code, r²SCAN single point (18 atoms, 32 k-points): 10 s on 4 vCPUs (AMD EPYC).", "Our DFT code, HSE06 single point with band energies (18 atoms, 16 k-points, bands at 1 k-point): 37 s on 16 vCPUs (AMD EPYC).", "Our DFT code, r²SCAN single point with band energies (18 atoms, 75 k-points, bands at 4 k-points): 11 s on 4 vCPUs (AMD EPYC).", "Our DFT code, r²SCAN DFPT Γ-point phonons, permittivity and Born charges with their ground state (18 atoms, 32 k-points, further k-points of its own for the field's response): 23 s on 16 vCPUs (AMD EPYC).", "pydefect, finite-size charge corrections, 45 runs: 2 to 8 s each on 4 vCPUs (AMD EPYC), summing to 2.4 min.", "Its runs, timed or not, include those on the perfect crystal, and any on an element, but not those behind its hull of competing phases."]}}